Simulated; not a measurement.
{"formula": "TaRhGe", "space_group": "Pnma", "property": "phonon spectrum", "method": {"name": "harmonic phonons by finite displacements in r²SCAN", "program": "The DFT code for the forces and phonopy 4.13 for the interpolation, with our own scripts for the force constants and sums", "known_error": "In our tests on crystals that r²SCAN makes metals without moments, the entropy at 298 K was typically 2% from the measured one and at worst 13% too low (13 crystals), the highest optical frequency at Γ, without any longitudinal shift, typically 4% and at worst 14% (14), and the zone's boundary wasn't tested."}, "notes": ["The force constants are from frozen waves at 10 distinct wavevectors, on a superlattice that is at least 12 Å across.", "The electrons are smeared by 0.15 eV, which weakens any anomaly that comes from the Fermi surface.", "The sums over the modes are given whether or not the crystal survives to each temperature, and leave out anharmonicity, thermal expansion and the electrons' part.", "The k-points can move a metal's low modes far: in our tests a denser mesh raised one by half in one metal, and made a large imaginary one real in another.", "An instability that the Fermi surface causes between the calculated wavevectors could be missed, as could a weak one to a uniform strain.", "The Debye temperature is that of a Debye spectrum with the same mean frequency, and can lie far from the usual one, which rests on the sound waves.", "The dispersion's lines are in the reciprocal axes of the conventional cell, and run from Γ up to the wave that doubles the primitive cell. A point with * is interpolated, which is least sure for the lowest branches, and can make a real mode imaginary.", "Wavevectors q are in the reciprocal axes of the conventional cell.", "The values leave out spin–orbit coupling.", "The remaining notes are on the crystal's structure and ground state.", "A real form can lie above another if it is made at high pressure or temperature. DFT can also misrank two forms, as r²SCAN puts rutile above anatase, and hcp Co above bcc."], "caution": "Some of these results are doubtful; see the notes after them.", "values": {"has_imaginary_modes": false, "highest_frequency_cm-1": 297, "optical_frequencies_at_gamma_cm-1": [85, 86, 92, 102, 108, 112, 115, 118, 120, 135, 141, 146, 153, 154, 157, 158, 164, 169, 179, 183, 183, 235, 242, 242, 247, 268, 269, 270, 276, 284, 285, 287, 289], "frequencies_at_zone_boundary_cm-1": {"q = (0, 0, 1/2)": [56, 56, 62, 62, 102, 102, 107, 107, 110, 110, 118, 118, 122, 122, 152, 152, 156, 156, 161, 161, 172, 172, 192, 192, 234, 234, 245, 245, 268, 268, 281, 281, 283, 283, 284, 284], "q = (0, 1/2, 1/2)": [60, 60, 95, 95, 99, 99, 107, 107, 120, 120, 125, 125, 132, 132, 141, 141, 151, 151, 151, 151, 178, 178, 208, 208, 227, 227, 247, 247, 268, 268, 279, 279, 289, 289, 295, 295], "q = (0, 1/2, 0)": [61, 61, 92, 92, 99, 99, 106, 106, 111, 111, 126, 126, 132, 132, 137, 137, 153, 153, 154, 154, 184, 184, 208, 208, 226, 226, 248, 248, 269, 269, 271, 271, 291, 291, 297, 297], "q = (1/2, 0, 0)": [67, 67, 71, 71, 94, 94, 106, 106, 115, 115, 123, 123, 124, 124, 142, 142, 154, 154, 155, 155, 174, 174, 185, 185, 238, 238, 246, 246, 270, 270, 276, 276, 280, 280, 290, 290], "q = (1/2, 1/2, 0)": [75, 75, 75, 75, 106, 106, 106, 106, 113, 113, 113, 113, 133, 133, 133, 133, 155, 155, 155, 155, 196, 196, 196, 196, 239, 239, 239, 239, 272, 272, 272, 272, 294, 294, 294, 294], "q = (1/2, 1/2, 1/2)": [75, 75, 75, 75, 104, 104, 104, 104, 121, 121, 121, 121, 131, 131, 131, 131, 155, 155, 155, 155, 196, 196, 196, 196, 238, 238, 238, 238, 276, 276, 276, 276, 292, 292, 292, 292], "q = (1/2, 0, 1/2)": [78, 78, 84, 84, 86, 86, 95, 95, 116, 116, 128, 128, 129, 129, 149, 149, 151, 151, 159, 159, 171, 171, 185, 185, 237, 237, 244, 244, 271, 271, 279, 279, 282, 282, 283, 283]}, "dispersion_cm-1": {"(ζ, 0, 0)": {"ζ = 0": [0, 0, 0, 85, 86, 92, 102, 108, 112, 115, 118, 120, 135, 141, 146, 153, 154, 157, 158, 164, 169, 179, 183, 183, 235, 242, 242, 247, 268, 269, 270, 275, 284, 285, 287, 289], "ζ = 1/4*": [37, 40, 65, 83, 86, 86, 103, 108, 110, 117, 119, 119, 134, 135, 145, 152, 153, 154, 156, 159, 172, 177, 184, 185, 235, 240, 244, 247, 269, 270, 271, 276, 280, 285, 289, 289], "ζ = 1/2": [67, 67, 71, 71, 94, 94, 106, 106, 115, 115, 123, 123, 124, 124, 142, 142, 154, 154, 155, 155, 174, 174, 185, 185, 238, 238, 246, 246, 270, 270, 276, 276, 280, 280, 290, 290]}, "(0, ζ, 0)": {"ζ = 0": [0, 0, 0, 85, 86, 92, 102, 108, 112, 115, 118, 120, 135, 141, 146, 153, 154, 157, 158, 164, 169, 179, 183, 183, 235, 242, 242, 247, 268, 269, 270, 275, 284, 285, 287, 289], "ζ = 1/4*": [50, 69, 87, 90, 91, 94, 97, 101, 109, 113, 119, 121, 131, 137, 143, 144, 152, 154, 156, 164, 170, 183, 191, 197, 230, 236, 244, 248, 269, 270, 274, 277, 286, 287, 292, 293], "ζ = 1/2": [61, 61, 92, 92, 99, 99, 106, 106, 111, 111, 126, 126, 132, 132, 137, 137, 153, 153, 154, 154, 184, 184, 208, 208, 226, 226, 248, 248, 269, 269, 271, 271, 291, 291, 297, 297]}, "(0, 0, ζ)": {"ζ = 0": [0, 0, 0, 85, 86, 92, 102, 108, 112, 115, 118, 120, 135, 141, 146, 153, 154, 157, 158, 164, 169, 179, 183, 183, 235, 242, 242, 247, 268, 269, 270, 275, 284, 285, 287, 289], "ζ = 1/4*": [29, 33, 61, 76, 83, 100, 101, 110, 112, 113, 114, 117, 132, 135, 150, 153, 154, 157, 160, 167, 169, 171, 186, 190, 234, 238, 244, 247, 268, 268, 273, 278, 284, 284, 286, 287], "ζ = 1/2": [56, 56, 62, 62, 102, 102, 107, 107, 110, 110, 118, 118, 122, 122, 152, 152, 156, 156, 161, 161, 172, 172, 192, 192, 234, 234, 245, 245, 268, 268, 281, 281, 283, 283, 284, 284]}}, "density_of_states": {"bin_width_cm-1": 20, "percent_of_modes": [0, 0, 1, 6, 9, 12, 11, 13, 6, 6, 1, 6, 5, 11, 11]}, "mean_frequency_cm-1": 174, "mean_frequency_by_element_cm-1": {"Ta": 119, "Rh": 177, "Ge": 227}, "debye_temperature_of_the_mean_frequency_K": 335, "widest_gap_cm-1": 17, "branch_groups": [{"branches": 24, "range_cm-1": [0, 209], "kinetic_energy_percent": {"Ta": 47, "Rh": 39, "Ge": 14}}, {"branches": 4, "range_cm-1": [226, 249], "kinetic_energy_percent": {"Ge": 75, "Rh": 15}}, {"branches": 8, "range_cm-1": [265, 297], "kinetic_energy_percent": {"Ge": 71, "Rh": 25}}], "zero_point_energy_meV_per_atom": 32.4, "vibrational_free_energy_meV_per_atom": {"50 K": 32, "100 K": 29, "200 K": 11, "298 K": -18, "600 K": -149, "1000 K": -382}, "vibrational_entropy_J_per_K_mol_atoms": {"50 K": 2.9, "100 K": 10.5, "200 K": 23.6, "298 K": 32.6, "600 K": 49.4, "1000 K": 62.0}, "isochoric_heat_capacity_J_per_K_mol_atoms": {"50 K": 6.7, "100 K": 15.3, "200 K": 21.6, "298 K": 23.3, "600 K": 24.5, "1000 K": 24.8}, "isochoric_specific_heat_at_298_K_J_per_g_K": 0.196, "mean_on_site_force_constant_N_per_m": {"Ta": 172, "Rh": 212, "Ge": 241}, "rms_displacement_along_one_axis_at_298_K_Å": {"Ta": 0.065, "Rh": 0.061, "Ge": 0.063}, "rms_displacement_along_one_axis_at_0_K_Å": {"Ta": 0.03, "Rh": 0.033, "Ge": 0.035}, "rms_displacement_by_axis_at_298_K_Å": {"Ta": {"a": 0.059, "b": 0.071, "c": 0.064}, "Rh": {"a": 0.06, "b": 0.061, "c": 0.062}, "Ge": {"a": 0.065, "b": 0.061, "c": 0.063}}}, "structure": {"cell": {"a": 6.432, "b": 3.827, "c": 7.426}, "sites": [["Ta", "4c", 0.0279, 0.25, 0.1777], ["Rh", "4c", 0.1436, 0.25, 0.5632], ["Ge", "4c", 0.26, 0.25, 0.8759]], "relaxed_in": "r²SCAN", "starting_structure": "a calculated one from the Materials Project"}, "ground_state": {"method": "r²SCAN", "program": "dft", "energy_above_hull_meV_per_atom": 27, "magnetic_order": "none"}, "notes_on_the_results": {"notes": ["The zone's boundary is listed only where a wave doubles the cell. The softest mode there has 52% of its kinetic energy on Ta, 28% on Rh and 21% on Ge, and moves the atoms mostly along b.", "It's calculated as a metal, without LO–TO splitting, so if the real crystal has a gap, the top of each band of modes may be too low.", "The remaining notes are on the crystal's structure and ground state.", "The crystal lies 27 meV per atom above another structure of this formula, one built by analogy with a form of TaRhSn, in space group F-43m."]}, "run_times": {"this_property": ["r²SCAN single point, 69 runs: from 9 s (12 atoms, 512 k-points) to 8.0 min (48 atoms, 128 k-points) on 16 vCPUs, summing to 2.5 h.", "phonopy, phonon spectrum and thermal properties from given force constants (12 atoms): 2 s on 4 vCPUs (AMD EPYC).", "phonopy, phonon density of states from given force constants (12 atoms): 2 s on 4 vCPUs (AMD EPYC).", "phonopy, phonon dispersion from given force constants (12 atoms): 2 s on 4 vCPUs (AMD EPYC).", "Together these used 41 vCPU-hours."]}}